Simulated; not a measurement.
{"material": "amorphous Si₆₅H₂₂N₇C₆ at 2.010 g/cm³", "family": "covalent amorphous films", "design": {"base": "Si", "second": "N", "second_percent": 7, "third": "C", "third_percent": 6, "fourth": "H", "fourth_percent": 22, "packing": 87}, "nominal_atomic_percent": {"C": 6.0, "H": 22.0, "N": 7.0, "Si": 65.0}, "method": "One cell of this glass, which learned potentials quenched from the melt and DFT then relaxed. One cell's values scatter about the glass's. Springs hindered gas molecules from forming while it was hot, and where there is Si they also hinder any O from bonding to C or H. The density is an input. So fast a quench leaves far more dangling bonds than a real film has, and the composition may really crystallise or unmix. VASP then calculated the cells in r²SCAN+rVV10 at one k-point, without spin. A cell counts as relaxed if no force is over 0.15 eV/Å. A learned potential proposes how the ions follow a strain or a field, and directions in which it slides are pinned. That can leave one cell's modulus a fifth too high. The moduli are Voigt's averages, an upper bound. Neighbours are counted within 0.4 Å of the sum of their covalent radii but not across four-membered rings, and their means are over the atoms other than hydrogen. The mean bond length averages each kind of bond's median, and leaves out bonds to hydrogen. The formation energy is from the elements' crystals and molecules, whose runs had their own cutoff and k-meshes, with no correction. The electrons' responses are plain r²SCAN's. The spectrum is of independent electrons on a finer mesh, with the empty bands raised by HSE06's shift. The index is at 633 nm, from ε∞ in a finite field, with that spectrum's dispersion. A defect's absorption can pull a cell's index below √ε∞.", "check_against_measurements": {"summary": "Against measurements on deposited films, at their measured densities, this method's mean error, and its root-mean-square error in a change, were: Young's modulus 15% high and 31% (9 cases, and 4 with no value); index 31% high and 76% (10 cases, and 7 with no value); dielectric constant κ 4% low and 23% (13 cases, and 1 with no value). Over amorphous materials of all sorts, they were 1% high and 2% for 50 bond lengths, and 1% high and 13% for 53 coordination numbers. The index did no better than predicting no change. No formation energy or thermal conductivity was compared.", "properties": {"Young's modulus": {"bar": "missed, with an error in a change of 31%, against a bar of 22% and 143% for predicting no change", "least_change_taken_as_resolved": "37%"}, "dielectric constant κ": {"bar": "missed, with an error in a change of 23%, against a bar of 15% and 40% for predicting no change", "least_change_taken_as_resolved": "27%"}, "mean bond length": {"bar": "missed, with an error in a change of 2.7% among films, against a bar of 2% and 22% for predicting no change", "least_change_taken_as_resolved": "4%"}, "mean coordination number": {"bar": "missed, with an error in a change of 13% (15% among films), against a bar of 10% and 69% for predicting no change", "least_change_taken_as_resolved": "17%"}}, "failed": {"refractive index": "an error in a change of 76%, against a bar of 3.5% and 18% for predicting no change"}}, "caution": "Some of these results are doubtful; see the notes after them.", "atoms_in_the_cell": {"C": 7, "H": 26, "N": 8, "Si": 76}, "density_g_per_cm3": 2.01, "youngs_modulus_gpa": 78.524, "mean_coordination": 3.846, "mean_bond_length_angstrom": 2.244, "formation_energy_ev_per_atom": 0.064, "pressure_gpa": -0.404, "bulk_modulus_gpa": 49.13, "shear_modulus_gpa": 31.827, "hse06_gap_between_levels_at_gamma_ev": 0.479, "failures": ["It gave no response to a field. The electrons didn't reach self-consistency."], "structure_from_the_learned_potential": {"cubic_cell_side_angstrom": 12.487, "positions_angstrom": {"C": [[6.976, 12.349, 5.65], [8.85, 0.662, 2.646], [9.687, 10.625, 0.333], [1.717, 9.482, 8.716], [10.424, 11.223, 6.996], [7.92, 1.58, 8.422], [10.527, 10.034, 8.012]], "H": [[9.828, 10.251, 8.834], [9.718, 9.708, 12.233], [8.905, 4.235, 8.773], [8.995, 1.738, 8.523], [9.996, 11.459, 12.191], [6.298, 4.598, 9.107], [6.696, 11.969, 4.67], [8.512, 12.128, 2.809], [9.37, 10.522, 4.33], [9.539, 11.081, 6.373], [10.359, 10.54, 1.186], [7.701, 0.514, 8.461], [8.619, 1.744, 11.373], [9.18, 0.765, 1.614], [9.675, 0.883, 3.323], [7.402, 2.079, 9.238], [6.223, 0.577, 5.982], [7.941, 0.362, 5.579], [7.592, 1.998, 7.472], [7.03, 11.529, 6.366], [6.832, 0.723, 0.086], [10.154, 7.712, 10.647], [10.268, 12.18, 7.5], [8.668, 10.796, 0.682], [7.064, 3.884, 11.966], [8.027, 1.35, 2.841]], "N": [[2.822, 6.973, 7.315], [0.093, 7.427, 7.775], [9.461, 8.13, 3.363], [0.486, 9.939, 6.328], [8.308, 8.778, 5.987], [10.921, 8.212, 5.772], [9.685, 7.237, 8.101], [1.06, 7.331, 5.226]], "Si": [[4.229, 4.176, 0.981], [4.367, 0.656, 3.019], [3.442, 9.912, 5.167], [11.215, 6.348, 7.954], [12.327, 10.038, 9.238], [7.062, 5.503, 2.401], [10.896, 4.549, 6.384], [2.573, 0.064, 6.923], [2.383, 6.307, 5.752], [3.335, 6.248, 1.653], [5.305, 11.235, 1.93], [3.13, 2.996, 11.767], [0.467, 4.542, 3.041], [12.189, 2.895, 1.673], [5.607, 4.861, 4.129], [6.835, 7.829, 1.516], [9.086, 7.133, 9.769], [0.203, 12.483, 9.567], [6.492, 9.515, 3.066], [7.077, 8.386, 10.219], [0.668, 7.908, 3.597], [1.847, 9.903, 3.395], [12.078, 11.417, 6.069], [2.063, 10.249, 7.035], [2.491, 9.357, 11.983], [6.322, 4.923, 0.25], [0.133, 3.015, 6.864], [2.163, 3.098, 3.901], [10.11, 5.983, 0.43], [3.051, 10.515, 1.486], [0.663, 11.837, 3.991], [0.187, 9.092, 11.534], [0.411, 0.722, 7.31], [2.533, 0.067, 10.051], [9.757, 8.569, 7.002], [4.023, 6.547, 3.967], [3.704, 7.353, 12.096], [0.964, 1.289, 2.784], [11.861, 1.924, 10.715], [5.531, 4.737, 7.83], [2.973, 10.269, 9.886], [6.802, 10.78, 10.506], [4.385, 3.057, 3.063], [8.949, 7.217, 1.992], [2.626, 6.229, 10.253], [11.599, 5.11, 9.782], [6.949, 5.356, 6.03], [11.012, 5.269, 4.179], [5.184, 8.467, 4.663], [10.904, 7.601, 4.148], [0.631, 5.435, 11.433], [3.904, 3.037, 7.76], [1.066, 6.454, 1.902], [6.032, 7.152, 11.916], [3.712, 0.76, 11.914], [9.345, 4.742, 10.122], [8.53, 9.306, 4.298], [0.068, 8.277, 6.278], [12.134, 7.132, 0.197], [4.179, 0.594, 8.432], [5.865, 12.111, 12.276], [9.674, 2.793, 11.437], [5.104, 10.678, 8.95], [2.652, 0.332, 1.44], [2.685, 3.852, 9.613], [8.816, 3.991, 5.442], [2.222, 3.823, 6.126], [9.07, 4.434, 3.081], [4.218, 6.655, 8.323], [6.829, 7.84, 6.275], [3.034, 12.201, 4.707], [0.825, 3.132, 12.176], [10.104, 3.688, 1.094], [0.394, 3.323, 9.137], [5.761, 8.453, 8.272], [1.656, 7.6, 8.516]]}}, "structure_relaxed_by_dft": {"cubic_cell_side_angstrom": 12.487, "positions_angstrom": {"C": [[6.926, 12.29, 5.671], [8.622, 0.836, 2.651], [9.419, 10.578, 0.564], [1.735, 9.477, 8.728], [10.423, 11.224, 6.957], [7.879, 1.527, 8.426], [10.502, 10.049, 7.982]], "H": [[9.808, 10.273, 8.812], [9.459, 9.648, 12.477], [8.893, 4.213, 8.7], [8.96, 1.654, 8.531], [9.736, 11.402, 12.408], [6.35, 4.579, 9.098], [6.631, 11.816, 4.733], [8.262, 12.313, 2.854], [9.414, 10.536, 4.297], [9.559, 11.084, 6.3], [10.09, 10.509, 1.422], [7.633, 0.464, 8.416], [8.671, 1.692, 11.387], [8.967, 0.891, 1.618], [9.446, 1.07, 3.33], [7.375, 2.008, 9.266], [6.141, 0.497, 5.979], [7.86, 0.35, 5.525], [7.553, 1.993, 7.493], [7.055, 11.529, 6.443], [6.859, 0.714, 0.006], [10.157, 7.664, 10.687], [10.253, 12.186, 7.455], [8.395, 10.755, 0.903], [7.109, 3.871, 11.935], [7.81, 1.549, 2.809]], "N": [[2.844, 6.944, 7.312], [0.129, 7.422, 7.768], [9.509, 8.111, 3.338], [0.523, 9.947, 6.327], [8.343, 8.754, 5.936], [10.952, 8.213, 5.766], [9.723, 7.24, 8.1], [1.094, 7.34, 5.219]], "Si": [[4.252, 4.169, 0.992], [4.401, 0.634, 3.025], [3.468, 9.909, 5.17], [11.253, 6.356, 7.936], [12.342, 10.027, 9.27], [7.035, 5.486, 2.386], [10.93, 4.528, 6.4], [2.576, 0.073, 6.927], [2.414, 6.312, 5.734], [3.38, 6.248, 1.677], [5.342, 11.221, 1.912], [3.152, 2.988, 11.785], [0.512, 4.519, 3.012], [12.204, 2.884, 1.659], [5.637, 4.809, 4.138], [6.826, 7.739, 1.544], [9.11, 7.114, 9.76], [0.228, 12.467, 9.536], [6.536, 9.492, 3.037], [7.086, 8.335, 10.208], [0.718, 7.922, 3.583], [1.895, 9.887, 3.388], [12.092, 11.411, 6.038], [2.099, 10.256, 7.054], [2.523, 9.367, 11.99], [6.347, 4.895, 0.225], [0.183, 3.0, 6.85], [2.197, 3.069, 3.891], [10.325, 6.057, 0.411], [3.102, 10.497, 1.484], [0.682, 11.818, 3.97], [0.113, 9.43, 11.738], [0.409, 0.715, 7.282], [2.544, 0.067, 10.06], [9.779, 8.577, 6.987], [4.076, 6.539, 3.971], [3.709, 7.359, 12.115], [0.982, 1.265, 2.768], [11.913, 1.895, 10.697], [5.58, 4.724, 7.82], [2.981, 10.282, 9.89], [6.735, 10.701, 10.486], [4.428, 3.02, 3.06], [9.007, 7.187, 1.962], [2.689, 6.24, 10.238], [11.591, 5.075, 9.738], [6.99, 5.386, 6.008], [11.132, 5.283, 4.226], [5.21, 8.479, 4.646], [10.957, 7.598, 4.144], [0.613, 5.42, 11.396], [3.908, 3.061, 7.746], [1.11, 6.458, 1.909], [6.031, 7.132, 11.917], [3.716, 0.748, 11.929], [9.328, 4.699, 10.054], [8.581, 9.309, 4.258], [0.099, 8.292, 6.274], [12.361, 7.244, 0.126], [4.179, 0.65, 8.434], [5.872, 12.103, 12.25], [9.711, 2.758, 11.381], [5.087, 10.679, 8.892], [2.689, 0.315, 1.457], [2.709, 3.862, 9.635], [8.884, 4.034, 5.336], [2.256, 3.836, 6.098], [9.2, 4.602, 2.953], [4.262, 6.652, 8.299], [6.856, 7.839, 6.254], [3.04, 12.197, 4.712], [0.84, 3.128, 12.17], [10.158, 3.732, 0.995], [0.422, 3.314, 9.123], [5.78, 8.456, 8.258], [1.694, 7.599, 8.517]]}}, "notes_on_the_results": {"known_limit": "A later test found that the cells of amorphous Si₆₅H₂₂N₇C₆ at 2.010 g/cm³ (a packing of 87) have partly unmixed. On average, Si is 89% of the atoms in a cell's richer half and 44% in the other, where a random mix would give about 72% and 58%. The means over the cells may therefore depend on their size, and needn't be a uniform film's. "}, "run_times": ["melt and quenches on learned NEPs in LAMMPS, and an anneal on PET-MAD-S 1.6, 6 runs (117 to 118 atoms): 4,382 to 6,658 s each on 4 vCPUs (AMD EPYC, Intel Xeon).", "r²SCAN+rVV10 relaxation in VASP, 6 runs (117 to 118 atoms): 613 to 1,630 s each on 16 vCPUs (AMD EPYC, Intel Xeon).", "r²SCAN response to a field in VASP, 3 runs (117 to 118 atoms): 2,498 to 3,661 s each on 16 vCPUs (AMD EPYC).", "r²SCAN+rVV10 force constants in VASP, 3 runs (117 to 118 atoms): 713 to 2,418 s each on 16 vCPUs (AMD EPYC, Intel Xeon).", "r²SCAN+rVV10 elastic constants in VASP, 6 runs (117 to 118 atoms): 909 to 3,397 s each on 16 vCPUs (AMD EPYC, Intel Xeon).", "HSE06 levels in VASP, 4 runs (117 to 118 atoms): 124 to 178 s each on 16 vCPUs (AMD EPYC, Intel Xeon).", "r²SCAN optical spectrum in VASP, 4 runs (117 to 118 atoms): 571 to 1,018 s each on 16 vCPUs (AMD EPYC).", "r²SCAN response to a field in VASP, with no result: 3,654 s on 16 vCPUs (Intel Xeon)."]}